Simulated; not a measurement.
{"material": "amorphous SiO₂/largely crystalline HfO₂ with an oxide layer of 75% Rb and 25% Ta", "family": "dipole layers between amorphous silica and largely crystalline hafnia", "design": {"dopant": "Ta", "codopant": "Rb", "share": 75}, "added_cations_1e14_per_cm2": {"Rb": 5.44, "Ta": 1.81}, "method": "Learned potentials made this structure. NEP89 quenched the two films, and PET-MAD relaxed them, and then, with every mass set to 25 u, melted the middle of the stack at 5000 K, held it at 3200 K for 4.5 ps, cooled it to 1400 K in 9 ps and then to 100 K, and relaxed it. r²SCAN at 500 eV (PAW, Γ point, dipole correction) then relaxed it for up to 12 steps, towards 0.12 eV/Å. Atoms tagged 0 stayed where the potentials put them, and those tagged 2 moved as one body. The undoped stacks' and crystalline oxides' values were calculated beforehand in the DFT code, with the same PAW files. A threshold shift is the vacuum step of a blank, which is the same stack with a layer of HfO₂, less this stack's.", "check_against_measurements": "This method missed its check: for six elements, differences between mean shifts were 0.32 V off, where 0.25 was allowed and predicting no change gives 0.44. That supports a large change's direction, and not its size. The other quantities are unchecked. No measured shift was compared for Rb.", "limits": "There is no silicon channel, gate metal or fixed charge, and the layer was put at the interface by hand. The potentials have no explicit long-range electrostatics. PET-MAD's energies favour large dipoles more than r²SCAN's do, so it probably exaggerates differences between layers. The slab's free faces can set its gap. The melt's height is fixed by an assumed volume for each oxide, which the added thickness mostly repeats.", "note": "This is one small glass. Its step scatters from glass to glass by 0.6 to 1.2 V, depending on the layer, so only the mean of many is a prediction. A state's shares are as the DFT code divides it among the atoms, and another division would give other shares.", "zero_of_the_shifts": "The blank only adds HfO₂ to HfO₂, which should shift nothing, yet its vacuum step lies 0.26 ± 0.05 V from that of the stack with no layer, for an unknown cause. So the zero of these shifts is unsure by about that much, and those from the blank were mostly more negative than the measured ones.", "threshold_shift_of_all_cells_V": {"mean": -1.514, "standard_error": 0.102, "cells": 122, "mean_from_the_stack_with_no_layer": -1.242}, "r2SCAN": {"vacuum_step_hafnia_less_silica_eV": 0.495, "slab_gap_eV": 3.797, "highest_filled_state_shares": {"O": 0.95, "Si": 0.0, "Hf": 0.05, "Rb": 0.0, "Ta": 0.0}, "lowest_empty_state_shares": {"O": 0.71, "Si": 0.2, "Hf": 0.01, "Rb": 0.07, "Ta": 0.01}, "threshold_shift_V": -2.391, "largest_force_left_eV_per_angstrom": 0.078, "dopants": {"Rb": {"effective_coordination_number": 5.86, "oxygen_bond_angstrom": 2.874, "share_of_its_oxygens_on_Si": 0.68, "share_of_its_oxygens_on_Hf": 0.45}, "Ta": {"effective_coordination_number": 5.22, "oxygen_bond_angstrom": 1.962, "share_of_its_oxygens_on_Si": 0.18, "share_of_its_oxygens_on_Hf": 0.82}}, "Si_O_Si_bridges": 45, "oxygens_on_one_Si": 7, "O_O_bonds": 0}, "structure_from_the_learned_potentials": {"cell_angstrom": [10.5, 10.5, 30.0], "elements": "O O O O Si Si O Si Si Si Si O O Si O O O O Si O O O Si O O O Si Si O Si Si Si Si O O O O Si O O O Si O Si O O O O Si O O O O O O Si Si O Si O O O O O Si O O O O Si O O Hf O O O O O O O O O O O O O O Hf O Hf O Hf O O Hf O O O O O Hf Hf O Hf O O O O O Hf O Hf Hf Hf O Hf O Hf O Hf O O O O O O Hf Hf Hf O Hf O O O Hf Hf Hf O O O O Hf Hf O O Rb O O Ta Rb Rb O O Ta O O Rb Rb O Rb", "tags": "1110011010111111010010010010010001010111011110111000001101001110101001011121111211222112221122121211212122222221122212121212111222121121211211121111111111111111", "positions_angstrom": [[1.17, 3.324, 10.963], [7.266, 5.047, 15.4], [10.293, 2.366, 13.247], [1.158, 9.436, 7.554], [10.282, 9.322, 8.361], [6.179, 4.571, 14.398], [3.466, 10.474, 13.525], [3.871, 9.848, 6.869], [1.168, 2.885, 12.538], [7.702, 5.45, 6.82], [3.532, 0.336, 9.701], [4.388, 6.669, 11.245], [1.317, 5.865, 11.309], [9.394, 6.962, 13.116], [4.956, 8.255, 13.176], [8.578, 0.932, 14.77], [6.388, 6.367, 6.621], [1.589, 9.471, 12.089], [8.786, 3.986, 9.213], [4.925, 8.612, 6.699], [10.216, 4.706, 9.407], [4.45, 1.598, 9.19], [5.206, 7.167, 7.382], [9.7, 10.456, 12.452], [5.641, 7.363, 8.947], [8.546, 9.056, 5.781], [4.359, 6.797, 12.87], [4.771, 2.083, 7.677], [7.656, 3.997, 6.086], [1.137, 4.734, 10.153], [1.164, 9.407, 5.943], [3.706, 4.853, 8.277], [9.131, 0.048, 6.184], [4.872, 4.87, 9.431], [3.899, 6.18, 7.341], [8.107, 3.661, 10.649], [9.299, 10.493, 7.813], [7.67, 4.756, 11.802], [6.1, 10.252, 14.263], [2.835, 6.62, 13.345], [9.624, 7.906, 7.9], [0.059, 9.346, 11.574], [0.321, 6.456, 13.804], [9.933, 0.848, 13.836], [4.16, 10.359, 11.153], [0.422, 7.996, 5.535], [2.138, 0.737, 10.368], [6.787, 5.878, 10.985], [5.468, 6.227, 10.129], [3.931, 3.467, 7.445], [6.352, 2.299, 7.545], [4.395, 0.877, 6.634], [0.125, 0.099, 5.477], [2.744, 9.601, 5.684], [0.682, 0.295, 14.706], [2.671, 0.219, 11.994], [9.46, 7.758, 6.264], [9.877, 7.916, 11.857], [7.792, 2.586, 6.891], [8.871, 6.288, 6.044], [6.842, 3.953, 12.949], [8.407, 7.718, 14.048], [8.916, 5.542, 12.407], [8.246, 1.367, 5.902], [4.646, 9.522, 14.146], [8.867, 2.793, 8.102], [2.248, 1.711, 12.645], [2.251, 5.004, 8.976], [7.91, 5.144, 8.426], [1.517, 5.798, 12.935], [3.472, 9.816, 8.457], [10.384, 9.504, 9.96], [2.513, 0.202, 15.642], [3.273, 8.015, 18.848], [1.528, 9.511, 24.52], [6.96, 2.262, 16.932], [3.336, 5.927, 20.793], [4.969, 0.859, 16.22], [8.459, 5.986, 20.892], [6.771, 6.013, 24.523], [5.748, 9.428, 20.6], [2.732, 2.084, 16.304], [1.843, 7.761, 22.703], [9.586, 9.516, 24.47], [9.583, 6.02, 24.478], [8.52, 2.482, 20.818], [6.094, 7.662, 18.813], [5.624, 0.764, 24.092], [4.373, 4.271, 22.51], [8.215, 6.017, 23.001], [8.494, 9.529, 20.838], [4.538, 7.678, 20.342], [4.373, 0.764, 22.505], [7.099, 4.266, 22.707], [4.554, 2.698, 16.803], [7.098, 0.765, 22.707], [6.018, 4.298, 18.707], [4.329, 6.023, 24.468], [7.337, 9.781, 16.976], [5.809, 5.949, 20.662], [5.627, 4.265, 24.095], [2.183, 9.672, 19.023], [7.097, 7.765, 22.71], [4.574, 4.287, 20.326], [1.846, 0.764, 22.703], [9.625, 0.765, 22.517], [9.585, 2.515, 24.472], [6.772, 9.515, 24.523], [1.844, 4.267, 22.698], [2.961, 9.513, 22.987], [4.33, 9.516, 24.46], [9.879, 0.76, 20.363], [9.833, 7.662, 20.432], [0.381, 0.763, 24.098], [9.624, 4.267, 22.518], [5.623, 7.764, 24.096], [1.761, 9.63, 17.06], [0.381, 4.264, 24.099], [5.76, 2.563, 20.608], [0.378, 7.762, 24.101], [0.479, 9.295, 20.087], [1.527, 6.01, 24.521], [0.823, 3.838, 18.656], [1.528, 2.517, 24.514], [8.581, 0.782, 18.891], [3.888, 9.09, 15.482], [7.244, 2.502, 19.156], [2.964, 6.015, 22.99], [8.213, 9.515, 22.999], [4.33, 2.516, 24.459], [9.999, 4.295, 20.31], [6.772, 2.515, 24.519], [1.669, 4.221, 13.34], [3.233, 9.609, 20.882], [8.215, 2.515, 22.998], [7.221, 9.484, 19.17], [2.962, 2.516, 22.985], [0.863, 0.961, 18.884], [0.588, 2.538, 20.767], [9.626, 7.762, 22.517], [8.611, 7.679, 18.835], [7.219, 5.959, 19.27], [4.713, 0.726, 20.436], [4.373, 7.763, 22.507], [3.179, 2.604, 20.859], [9.496, 3.658, 16.144], [6.099, 0.741, 18.946], [5.066, 3.571, 15.081], [1.95, 2.482, 19.296], [9.831, 8.646, 16.248], [6.275, 7.456, 15.947], [5.24, 5.739, 13.677], [0.429, 6.076, 20.138], [6.895, 0.66, 15.882], [3.36, 0.887, 18.909], [3.544, 3.575, 18.516], [2.15, 5.972, 17.629], [4.674, 2.849, 11.767], [8.554, 4.277, 18.884], [7.142, 9.292, 11.756]]}, "structure_after_r2SCAN": {"cell_angstrom": [10.5, 10.5, 30.0], "elements": "O O O O Si Si O Si Si Si Si O O Si O O O O Si O O O Si O O O Si Si O Si Si Si Si O O O O Si O O O Si O Si O O O O Si O O O O O O Si Si O Si O O O O O Si O O O O Si O O Hf O O O O O O O O O O O O O O Hf O Hf O Hf O O Hf O O O O O Hf Hf O Hf O O O O O Hf O Hf Hf Hf O Hf O Hf O Hf O O O O O O Hf Hf Hf O Hf O O O Hf Hf Hf O O O O Hf Hf O O Rb O O Ta Rb Rb O O Ta O O Rb Rb O Rb", "tags": "1110011010111111010010010010010001010111011110111000001101001110101001011121111211222112221122121211212122222221122212121212111222121121211211121111111111111111", "positions_angstrom": [[1.191, 3.332, 10.896], [7.388, 5.091, 15.367], [10.36, 2.376, 13.107], [1.158, 9.436, 7.554], [10.282, 9.322, 8.361], [6.279, 4.662, 14.366], [3.536, 10.505, 13.438], [3.871, 9.848, 6.869], [1.251, 2.899, 12.458], [7.702, 5.45, 6.82], [3.522, 0.348, 9.678], [4.366, 6.552, 11.2], [1.353, 5.879, 11.285], [9.45, 6.932, 13.027], [4.97, 8.292, 12.939], [8.699, 0.916, 14.582], [6.388, 6.367, 6.621], [1.674, 9.421, 12.043], [8.786, 3.986, 9.213], [4.925, 8.612, 6.699], [10.205, 4.73, 9.402], [4.45, 1.598, 9.19], [5.206, 7.167, 7.382], [9.812, 10.436, 12.382], [5.641, 7.363, 8.947], [8.546, 9.056, 5.781], [4.401, 6.8, 12.808], [4.771, 2.083, 7.677], [7.656, 3.997, 6.086], [1.136, 4.754, 10.135], [1.164, 9.407, 5.943], [3.706, 4.853, 8.277], [9.131, 0.048, 6.184], [4.923, 4.849, 9.37], [3.899, 6.18, 7.341], [8.087, 3.639, 10.626], [9.299, 10.493, 7.813], [7.712, 4.78, 11.756], [6.219, 10.316, 13.872], [2.897, 6.598, 13.345], [9.624, 7.906, 7.9], [0.145, 9.314, 11.535], [0.359, 6.446, 13.764], [10.085, 0.86, 13.728], [4.166, 10.346, 11.092], [0.422, 7.996, 5.535], [2.117, 0.716, 10.329], [6.829, 5.906, 10.945], [5.484, 6.191, 10.104], [3.931, 3.467, 7.445], [6.352, 2.299, 7.545], [4.395, 0.877, 6.634], [0.125, 0.099, 5.477], [2.744, 9.601, 5.684], [0.86, 0.406, 14.595], [2.697, 0.215, 11.947], [9.46, 7.758, 6.264], [9.976, 7.879, 11.785], [7.792, 2.586, 6.891], [8.871, 6.288, 6.044], [6.928, 4.012, 12.941], [8.4, 7.682, 13.885], [9.018, 5.52, 12.281], [8.246, 1.367, 5.902], [4.776, 9.556, 13.94], [8.867, 2.793, 8.102], [2.35, 1.746, 12.552], [2.251, 5.004, 8.976], [7.91, 5.144, 8.426], [1.573, 5.801, 12.905], [3.472, 9.816, 8.457], [10.408, 9.503, 9.938], [2.743, 0.233, 15.568], [3.531, 7.794, 18.461], [1.806, 9.293, 24.133], [7.116, 2.177, 16.617], [3.591, 5.747, 20.44], [5.064, 0.957, 15.807], [8.698, 5.781, 20.479], [7.048, 5.795, 24.136], [6.003, 9.251, 20.235], [2.858, 2.028, 16.49], [2.12, 7.543, 22.316], [9.863, 9.298, 24.083], [9.86, 5.802, 24.091], [8.801, 2.273, 20.438], [6.332, 7.488, 18.468], [5.901, 0.545, 23.704], [4.65, 4.052, 22.123], [8.492, 5.798, 22.614], [8.747, 9.314, 20.444], [4.79, 7.479, 19.961], [4.65, 0.545, 22.118], [7.376, 4.047, 22.32], [4.885, 2.741, 16.733], [7.375, 0.546, 22.32], [6.157, 4.007, 18.238], [4.606, 5.805, 24.081], [7.425, 9.671, 16.615], [6.068, 5.712, 20.217], [5.904, 4.047, 23.708], [2.436, 9.441, 18.701], [7.374, 7.547, 22.322], [4.785, 4.096, 19.987], [2.123, 0.545, 22.316], [9.902, 0.547, 22.13], [9.862, 2.296, 24.085], [7.049, 9.297, 24.136], [2.121, 4.049, 22.31], [3.238, 9.294, 22.6], [4.607, 9.298, 24.073], [10.147, 0.547, 19.976], [10.055, 7.443, 20.046], [0.658, 0.545, 23.711], [9.902, 4.049, 22.131], [5.9, 7.546, 23.708], [1.961, 9.443, 16.737], [0.658, 4.046, 23.712], [6.02, 2.382, 20.251], [0.656, 7.544, 23.714], [0.724, 9.061, 19.725], [1.804, 5.792, 24.134], [0.968, 3.612, 18.227], [1.805, 2.299, 24.127], [8.82, 0.579, 18.509], [4.159, 9.116, 15.328], [7.498, 2.29, 18.838], [3.241, 5.797, 22.603], [8.49, 9.297, 22.612], [4.608, 2.298, 24.072], [10.24, 4.077, 19.917], [7.049, 2.296, 24.132], [1.728, 4.222, 13.289], [3.502, 9.375, 20.502], [8.492, 2.296, 22.61], [7.444, 9.298, 18.821], [3.24, 2.298, 22.598], [1.109, 0.711, 18.513], [0.847, 2.334, 20.334], [9.903, 7.544, 22.13], [8.832, 7.472, 18.43], [7.468, 5.756, 18.843], [4.946, 0.545, 20.067], [4.65, 7.545, 22.12], [3.419, 2.356, 20.438], [9.66, 3.621, 15.866], [6.322, 0.569, 18.569], [5.128, 3.693, 15.003], [2.176, 2.287, 18.813], [9.975, 8.654, 16.022], [6.252, 7.446, 15.796], [5.374, 5.848, 13.635], [0.656, 5.868, 19.704], [6.998, 0.589, 15.58], [3.621, 0.639, 18.537], [3.7, 3.573, 18.255], [2.24, 5.824, 17.262], [5.072, 2.345, 12.12], [8.738, 4.063, 18.515], [7.268, 9.154, 11.547]]}, "run_times": ["melt and quench of 2 cells with the learned potential PET-MAD, 64 runs (160 atoms): 2,483 to 6,581 s each on 4 vCPUs (AMD EPYC, Intel Xeon).", "r²SCAN relaxation, 122 runs (160 atoms): 119 to 1,539 s each on 16 vCPUs (AMD EPYC, Intel Xeon).", "HSE06 single point, 3 runs (160 atoms): 380 to 467 s each on 16 vCPUs (AMD EPYC)."]}